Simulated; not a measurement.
{"formula": "TlPbI3", "space_group": "Cmcm", "property": "relaxed structure and ground state", "method": {"name": "PBE+D3", "program": "dft", "in_general": "The crystal is relaxed with density functional theory in a plane-wave PAW code, using PBE+D3, with spin. That is PBE, a GGA functional, with the D3(BJ) correction for dispersion forces. DFT starts from a learned potential's guess (PET-MAD or PET-OMat) where that lies near the starting structure, and from the starting structure too where the guess goes far. A few collinear magnetic orders are tried wherever a moment survives, and the relaxation keeps the starting symmetry unless such an order lowers it. All this is at 0 K, for perfectly ordered crystals, without zero-point energy, spin–orbit coupling or a Hubbard U.", "caveats": ["Spin–orbit coupling, which is left out, may narrow this gap. In our tests on 186 insulators with lead, pooled over methods from PBE and r²SCAN to hybrids and G₀W₀, it took 0.3 eV off the gap in the median, and up to 1.4."]}, "caution": "Some of these results are doubtful; see the notes after them.", "structure": {"cell": {"a": 4.655, "b": 15.072, "c": 12.056}, "sites": [["Tl", "4c", 0, 0.2514, 0.25], ["Pb", "4a", 0, 0, 0], ["I", "4c", 0, 0.9303, 0.25], ["I", "8f", 0, 0.3566, 0.551]], "relaxed_in": "PBE+D3", "starting_structure": "a measured one from the Crystallography Open Database", "before_relaxation": {"space_group": "Cmcm", "cell": {"a": 4.625, "b": 14.885, "c": 11.857}, "sites": [["Tl", "4c", 0, 0.2489, 0.25], ["Pb", "4a", 0, 0, 0], ["I", "4c", 0, 0.9224, 0.25], ["I", "8f", 0, 0.3564, 0.5565]]}}, "values": {"volume_Å3_per_atom": 42.3, "density_g_per_cm3": 6.22, "formation_energy_eV_per_atom": -0.637, "band_gap_eV": 2.06, "least_direct_gap_eV": 2.06, "magnetic_order": "none"}, "measured": ["Measured at an unlisted temperature: a = 4.625 Å, b = 14.885 Å and c = 11.857 Å (Zeitschrift für Naturforschung B 32, 975, 1977; COD 7221381). The relaxed volume is 3.6% larger. In the measured cell, the relaxed fractional coordinates put every atom within 0.12 Å of its measured place."], "notes_on_the_results": {"notes": ["Relaxed TlPbI₃: space group Cmcm, 10 atoms in the primitive cell, 42.30 Å³ per atom, 6.22 g/cm³", "Neighbours: Tl has 8 I (2 at 3.56, 4 at 3.72 and 2 at 3.96 Å). Pb has 6 I (2 at 3.19 and 4 at 3.24 Å) [PbI₆ octahedron]. I1 has 2 Pb at 3.19 Å (142° apart) and 2 Tl at 3.56 Å. I2 has 2 Pb at 3.24 Å (92° apart) and 3 Tl (2 at 3.72 and 1 at 3.96 Å).", "Formation energy: −0.637 eV per atom, from hcp Tl (space group P6_3/mmc), fcc Pb (space group Fm-3m) and solid I₂ (space group Cmce).", "D3's coefficients for Tl aren't steady in this crystal. As its lengths go from 85% to 102%, their change moves D3's energy by 19.0 meV per atom, by the program s-dftd3. In our tests of HSE06+D3, crystals in which it moved by over 8 meV per atom typically came out 2% larger in volume than in r²SCAN+rVV10, and others 3% smaller. So this cell and its energy may be false.", "Magnetism: no moments survive from a start with parallel spins.", "Band gap (PBE+D3): 2.06 eV, direct, at the zone-boundary point k = (0, 1, 0). Spin–orbit coupling, which is left out, may narrow this gap. In our tests on 186 insulators with lead, pooled over methods from PBE and r²SCAN to hybrids and G₀W₀, it took 0.3 eV off the gap in the median, and up to 1.4. Here k is in the reciprocal axes of the conventional cell."], "on_the_method": {"caveats": ["D3's coefficients for Tl aren't steady in this crystal. As its lengths go from 85% to 102%, their change moves D3's energy by 19.0 meV per atom, by the program s-dftd3. In our tests of HSE06+D3, crystals in which it moved by over 8 meV per atom typically came out 2% larger in volume than in r²SCAN+rVV10, and others 3% smaller. So this cell and its energy may be false.", "D3's coefficients change steeply with this crystal's size, which may have given it a false cell, energy, modulus or magnetic order."]}}, "run_times": {"this_calculation": ["PBE+D3 single point (10 atoms, 24 k-points, spin-polarised): 12 s on 4 vCPUs (AMD EPYC).", "PBE+D3 relaxation (10 atoms, 24 k-points, 7 steps): 42 s on 4 vCPUs (AMD EPYC).", "PBE+D3 relaxation (10 atoms, 96 k-points, 3 steps): 15 s on 16 vCPUs (Intel Xeon).", "PBE+D3 single point with band energies, 2 runs (10 atoms, 24 k-points): 13 s (bands at 10 k-points) and 14 s (bands at 49 k-points) on 4 vCPUs (AMD EPYC).", "s-dftd3, D3 dispersion energies at several volumes (10 atoms): 1 s on 4 vCPUs (Intel Xeon).", "Together these used 9.5 vCPU-minutes."]}}